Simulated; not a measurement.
{"formula": "Ca5Zn2Sn", "space_group": "I4/mcm", "property": "orbital make-up of the electronic states", "method": {"name": "r²SCAN, with Löwdin's projections of the states", "program": "our DFT code", "known_error": "In our tests on 61 crystals, our DFT code and VASP agreed within 0.05 eV on a centre and 1 point on a share nine times in ten, but another choice of orbitals often changes a share by 10 to 60% of itself, and typically moves a centre by 0.1 eV, or by 0.3 for an early metal's d and 0.7 for a metal's p."}, "notes": ["Our DFT code projects the states on free atoms' orbitals, made orthogonal by Löwdin's method, and our own script averages over energy, so counts and shares are approximate.", "A shell's centre is the mean energy of the middle 80% of its filled states, over all its element's atoms, and its marks are the means around their 10% and 90% points. Its count includes its share of the bonds, so a formally empty shell has one too.", "In our tests against measurement (in arXiv:1505.05245 and arXiv:2007.11150), r²SCAN put the d states of Zn and Cd 1.6 to 3.2 eV too high.", "Energies are from the Fermi level, and states are counted down to −17 eV. A shell may have gaps between its marks, so its centre is a mean and needn't be a level. Weight in a distant band can pull a mark far out, and the centre too.", "Densities of states are of both spins, and are converged to about 5%, except beside narrow peaks and in dips. Those at the Fermi level are averaged over about 0.1 eV, so beside a steep edge they take in its tail.", "The rest of the states lies in shells that aren't named, such as most elements' outer s, or in no orbital, as between the atoms. Most metals' empty p shells aren't projected on, so their neighbours' counts and shares take in part of that weight.", "The empty d shell of Ca is projected on for the shares, and not for the counts.", "The d shell of Ca is wide enough to take in part of the neighbours' states, so its weight at the Fermi level can be too high.", "These states are calculated without spin–orbit coupling, which would split Sn 5p."], "caution": "The crystal's structure or ground state is in some doubt; see the notes after the results.", "values": {"filled_shells": {"Zn 3d": {"electrons_per_atom": 10.0, "centre_eV": -7.3, "lower_mark_eV": -7.6, "upper_mark_eV": -7.1}, "Sn 5s": {"electrons_per_atom": 1.8, "centre_eV": -7.2, "lower_mark_eV": -7.5, "upper_mark_eV": -4.7}, "Sn 5p": {"electrons_per_atom": 4.5, "centre_eV": -1.74, "lower_mark_eV": -2.7, "upper_mark_eV": -0.6}}, "states_at_the_fermi_level_per_eV_per_atom": 0.72, "mean_states_per_eV_per_atom_in_ranges_from_the_fermi_level": {"−1.5 to 0 eV": 0.52, "−0.3 to 0 eV": 0.55, "0 to 0.3 eV": 0.82, "0 to 1.5 eV": 0.82}, "shares_at_the_fermi_level_percent": {"Ca 3d": 57, "Sn 5p": 5, "the rest": 38}, "states_at_the_fermi_level_per_eV_per_atom_of_its_element": {"Ca 3d": 0.65, "Zn 3d": 0.007, "Sn 5s": 0.013, "Sn 5p": 0.27}}, "structure": {"cell": {"a": 7.957, "c": 15.106}, "sites": [["Ca", "4c", 0, 0, 0], ["Ca", "16l", 0.1773, 0.6773, 0.1428], ["Zn", "8h", 0.3902, 0.8902, 0], ["Sn", "4a", 0, 0, 0.25]], "relaxed_in": "r²SCAN", "starting_structure": "a calculated one from the Alexandria database"}, "ground_state": {"method": "r²SCAN", "program": "our DFT code", "energy_above_hull_meV_per_atom": 8, "magnetic_order": "ferromagnetic", "kind_of_order_is_decided_in_this_method": false}, "notes_on_the_results": {"notes": ["Within 1.5 eV of the Fermi level the density of states, per eV and atom and averaged over about 0.1 eV, is highest (1.49) at the upper end of that range. Within 1.5 eV of the Fermi level it is lowest (0.31) at +0.95 eV.", "The remaining notes are on the crystal's structure and ground state.", "The magnetic order is undecided, since the lowest states are too close to rank with confidence. DFT often gives a metal weak moments that the real one lacks, so this one's may not be real."]}, "run_times": {"this_property": ["Our DFT code, r²SCAN single point with density of states, 2 runs (16 atoms, 5×5×5 k-mesh, 10×10×10 k-mesh for the density of states, spin-polarised): 96 to 98 s each on 16 vCPUs (AMD EPYC).", "Of these, the runs added for the analysis of the shells (methods run: r²SCAN) used 26 vCPU-minutes.", "Of these, the runs added for the analysis of the Fermi level (methods run: r²SCAN) used 26 vCPU-minutes.", "A calculation may also rest on runs that weren't added for it."]}}